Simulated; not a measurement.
{"film": "Mo", "face": "Mo(111)", "precursor": "Mo((CH3)3CN)2(N(CH3)2)2", "co_reactants": ["Si2H6"], "about": "A calculated cycle of thermal atomic layer deposition (ALD), in growth on one face of the film itself, so it says nothing of nucleation on another material. Its values are calculated, and use a measurement only where they say so. The precursor and the process may never have been tried, and volatility wasn't calculated. * marks an adsorbed species, (g) a gas and (s) a solid. Formulas show which atoms are joined, and no multiple bonds.", "caveat": "In rev-vdW-DF2's tests of this slab with Cl, CO and an adatom, a finer k-mesh than the energies' moved an energy of adsorption by up to 0.03 eV (1.5%), a wider cell (where the site was the same) by 0.010 eV (0.6%), and more held layers by 0.06 eV (3.7%), where the percentages are of those energies' mean size.", "series": ["Thermal ALD on Mo(111) with Si2H6, in which the metal's precursor changes", "Thermal ALD on Mo(111) from Mo((CH3)3CN)2(N(CH3)2)2, in which the co-reactant changes", "Thermal ALD from Mo((CH3)3CN)2(N(CH3)2)2 and Si2H6, in which the film or its face changes"], "conditions": "Mo((CH3)3CN)2(N(CH3)2)2 at 10 Pa for 2 s, then Si2H6 at 100 Pa for 10 s, each followed by 5 s in vacuum.", "method": {"slab": "The slab was cut from the crystal at rev-vdW-DF2's lattice (a = 3.149 Å), and is 9.7 Å thick, with its lowest 50% of atoms held. In rev-vdW-DF2 its surface energy is 8% above that of the lowest face that was tried, (110).", "dft": "Plane-wave PAW DFT in our DFT code. Each adsorbed fragment and each step was calculated alone on a slab about 11 to 14 Å wide. Learned potentials proposed poses and paths, and rev-vdW-DF2 gave the structures and the adsorbates' harmonic vibrations. r²SCAN+rVV10, optB88-vdW and RPBE are single points on those. optB88-vdW is close kin to rev-vdW-DF2, so their agreement shows little. RPBE has no dispersion, and can leave a molecule unbound on those structures, which acts as a false barrier to its landing, so its kinetics means little for bulky precursors.", "network": "The steps were listed by rule: the loss of each ligand, the scissions of small fragments, chosen transfers of H and of ligands, and the ways to volatile products. A step outside that list may be faster. A metal complex or silane that any of our cycles doses is taken only in the pose in which it lands, even where a step makes it on the face. Some have a form that is lower by 0.2 to about 2 eV, so such a step can be far too slow. A larger ligand breaks down only by the one or two routes that a rough search with the learned potential PET-MAD found easiest, and takes H in one order. That choice matters: for one Ru precursor, adding other cycles' carbon fragments cut the growth 7 to 600 times, and the precursor's own deposition thousands of times.", "rates": "Harmonic transition-state theory, on the adsorbates' own modes less a saddle's lowest, with those under 50 cm⁻¹ raised to that, and ideal gases with their full entropy. There's no tunnelling, and equivalent paths count once. Diffusion and a molecule's landing in its adsorbed state are assumed to have no barrier. An atom joins or leaves a solid, with no barrier, as a bare adatom. On a flat face a lone one usually lies well above the solid, so the last ligand may leave more easily at a real step or island. A metal atom can also do so with one of the face's O, as at a kink, and in a further run with one halogen. Either can give etching, which may or may not be real. Where DFT's layers of a compound film's own elements, or of Al or Zn, gather into islands, atoms also pass straight between those and the solids, which can speed etching as well as growth, though a step's values are a lone adatom's. Other atoms first have to leave theirs.", "simulation": "Our own mean-field rate equations, with 15 sites a nm² and nothing fitted to measurements, ran from the clean face for up to 100 cycles. Residues can go on building up for thousands, so even a growth that isn't marked as still changing may later fall, or stop. By-products never return, one with a metal, Si or B but no C or H leaves no faster than its vapour pressure in that functional allows (where it isn't also a reactant, and the calculated solids and 100 Pa of O2 can make it up; RPBE's is often many powers of ten above the others', and can give false etching), and the face keeps its structure. In a cycle, residues stay on top and block the face, and a solid that their chemical potentials favour is only noted. The precursor was also run by itself, on the steps that all its cycles on this face share, and once more with its metal's carbides, nitrides, oxides and phosphides free to grow and one atomic layer of the film within reach. Any carbon of its own can also become graphite, with no barrier, in a third such run, and in no other. In those three its own O, and its N except on a nitride, are crowded as its other fragments are. No other solid has a surface of its own, so the model can miss the growth of an oxide that ends a real window. The cycles ended sooner only where they repeated exactly, or were very slow to integrate. Any others are marked as still changing if their deposit varied by over 5% plus 0.005 atoms a nm² in the last 30, unless they swing. A swing's mean can depend on the time steps. Si or B that nothing takes up stays adsorbed, so its dose limits itself by assumption. Bare foreign adatoms that are under 1e-20 a site name no solid, unless the face also holds islands of them, or bare carbon chains.", "crowding": "A fragment's binding weakens as in DFT's layers of it, or of one with the same two or more atoms other than H, and steeply beyond the densest, which a small cell can make too sharp for a large ligand. Any other, and NH3, is raised by the layer's spreading pressure times its van der Waals footprint, and if it's volatile by at most its binding. Any attraction in DFT's layers is left out, unless single atoms gather into islands. A gas with a calculated vapour pressure counts as volatile above 1e-4 Pa, a sharp switch that can itself start or stop the growth. Only this cycle's own layers lend their curves, so another cycle on this face may crowd the same fragment differently. A molecule that may lie on top of the layer takes almost no room, so one that evaporates slowly can pile up past a layer. A metal complex's saddle is raised as its reactants are, and any other by the mean of its two sides. There are no hydrogen bonds between unlike species, so NH3 and H2O are hindered too much. In 5678 of our rev-vdW-DF2 calculations of a fragment or a saddle in a layer of another, made after this rule was chosen, the mean rise was 0.52 eV, and 0.80 eV by this rule, whose mean error was 0.50 eV (77% of the rises' mean size). 40% of those layers were of O, CO, Cl or F, and 75% on pure metals. A full layer can jam, since a step's products need their whole size in it, which can give a false lack of growth. Growth can be very sensitive to those sizes: making one residue 7% smaller cut one cycle's a hundredfold, and giving fragments that differ only in H their own sizes, in place of one, moved some onsets by over 200 K, in several functionals alike. The model also assumes that H crowds only H, that bare metal atoms crowd only each other, that a co-reactant's own O, N, halogen, Si, B, Al or Zn species crowd only each other (but for O beside a halide or oxide precursor), and that all the rest crowd each other. In DFT's layers those groups do crowd each other. The assumption stands in for a real layer's defects and for reactions on top of it, so the groups' amounts can add up to more than a real face holds. One further run has a single group. Where a layer was calculated in two cells, and its lone fragment binds more strongly in the wider one than in the narrower, that gain is left out, as is any smaller repulsion."}, "checks_against_measurements": ["This model missed our pass mark against published processes (70% of each outcome right, and temperatures within 50 K, better than guessing their median and 75% in order). So did an earlier version, whose cases guided its changes. It ran at its own doses, on flat faces, and is fitted to no case, but wasn't built blind to any. Growth counted, self-limited or not, at any temperature that the paper tried, unless one foreign solid stayed favoured. The figures are rev-vdW-DF2's. Its new cases are too few for a pass. Of 6 processes that grew the metal, it grew it in 3, but all of those are just old cases with one more dose. In 6 that grew an oxide or a nitride, it grew no metal, but nothing else either. For 7 precursors, its temperatures of decomposition were a mean 219 K from the published ones (42% of the absolute temperature; +162 K with its sign), or 120 K (23%; +40 K) if their carbon can become graphite, against 85 K for guessing their median. Many of the published ones are only upper bounds, and one is disputed. On the old cases, which are no test of the changes, it grew the metal in 19 of the 24 that did (RPBE in 4, and rev-vdW-DF2 in 2 if every adsorbate crowds every other), and wrongly in 3 of the 11 that didn't. It was off by 78 K (16%; +58 K) in 18 lowest reported temperatures of growth, against 47 K for guessing, and by 267 K (50%; +255 K) in 8 of decomposition, or 126 K (24%; +37 K) with graphite, against 86 K. Temperatures outside 50 to 650 °C count as those ends, and without graphite 9 of the 15 precursors didn't decompose below 650 °C. Most of the processes that grew the metal burn the ligands of Ru, Rh or Ir, and none confirms the model's growth from a chloride, or of a silicide or an aluminide.", "The model also missed our pass mark on published processes for Co, Cu, Ni, Pt, W and four nitrides, with no silicide or aluminide among them. They were listed beforehand, but the model was then changed after runs on closely related cycles, and a few weren't calculated. In rev-vdW-DF2 it grew the metal in 13 of 15 that did (7 if every adsorbate crowds every other, and 4 in RPBE), though two of those were only a Cu precursor's own decomposition. The count stayed at 13 until more of nitrogen's steps were added, which made it 14, but that came after these results had been seen, so the gain is no test. It grew the metal in just 2 of 12 more that had been set aside as poorer tests. It grew a conducting nitride in 2 of 10 that did, and only from 450 °C. Of 28 that gave an oxide, another nitride or nothing, it wrongly grew the conductor in 11 (4 with that crowding), and nothing in 14. With O₂ or O₃ as the only co-reactant, all 12 processes of Co, Cu, Ni and W really gave oxides, but it gave the metal in 7. It was off by a mean 122 K (23% of the absolute temperature; +89 K with its sign) in 11 lowest reported temperatures of growth, most of all on the nitrides, against 79 K for guessing their median. In 11 temperatures of decomposition, many only bounds and none on Cu or Ni, it was off by 264 K (51%; +264 K), or 135 K (26%; +84 K) with graphite, against 66 K. Those figures count as 650 °C the 2 that didn't grow below that, and the 7 that didn't decompose (1 with graphite).", "Against the tabulated enthalpies of 26 whole reactions of 12 precursors (halides, carbonyls and RuO₄), for each molecule of precursor, the mean absolute error was 1.57 eV (47% of the mean size) in rev-vdW-DF2, 1.59 (47%) in r²SCAN+rVV10, 1.94 (57%) in optB88-vdW and 1.76 (52%) in RPBE. Every one was too far uphill in every method, so the methods' spread doesn't show this error. VASP repeated three of them in all but RPBE, and was a further 0.05 to 0.36 eV uphill (2% to 13% of the error). In rev-vdW-DF2, 93 differences between them of over 0.3 eV (5.1 on average) were 15% off, and 95% had the right sign. So rev-vdW-DF2 missed our pass mark (0.5 eV and 15%). For 3 that burn two precursors' ligands, the mean absolute error was 5.53 eV (8.9% of the mean size) in rev-vdW-DF2, 4.46 (7.1%) in r²SCAN+rVV10, 5.67 (9.1%) in optB88-vdW and 4.88 (7.8%) in RPBE. So rev-vdW-DF2 missed our pass mark (the same).", "Against 15 barriers of small molecules on Ru, Rh, Ir and NiAl, derived from measurements (three are those of functionals that match molecular beams, one of them RPBE), the mean absolute error was 0.41 eV (46% of the mean size) in rev-vdW-DF2, 0.50 (55%) in r²SCAN+rVV10, 0.35 (39%) in optB88-vdW and 0.16 (18%) in RPBE. On average rev-vdW-DF2 put the 7 from the gas 0.56 eV (77%) too low, the 5 splittings on the surface 0.29 eV (31%) too low and the 3 recombinations 0.28 eV (22%) too high. In rev-vdW-DF2, 29 differences between them of over 0.2 eV (0.87 on average) were 58% off, and 86% had the right sign. So rev-vdW-DF2 missed our pass mark (0.2 eV and 25%, with differences under 50% off and 85% right in sign). RPBE met it. Trends between faces are barely tested. No measured case had a halogen, a precursor or a large ligand, or was on Mo or a silicide.", "Against 9 binding energies of H, O and small molecules on Ru, Rh and Ir, derived from measurements, the mean absolute error was 0.33 eV (29% of the mean size) in rev-vdW-DF2, 0.49 (43%) in r²SCAN+rVV10, 0.33 (29%) in optB88-vdW and 0.29 (25%) in RPBE. In rev-vdW-DF2, all of them were too strong. RPBE's error is mostly that of NH₃ and two alkanes, which it binds too weakly or not at all. In rev-vdW-DF2, 7 differences between them of over 0.2 eV (0.61 on average) were 25% off, and 100% had the right sign. So rev-vdW-DF2 missed our pass mark (0.2 eV and 25%, with differences under 50% off and 85% right in sign). Trends between faces are barely tested. No measured case had a halogen, a precursor or a large ligand, or was on Mo or a compound."], "this_network": {"fragments": 96, "steps": {"with a saddle": 137, "with no saddle on their lowest proposed path": 2, "with an estimated top": 1}, "layers": 16}, "how_steps_are_given": "Each functional's list is the reaction energy and the barrier (electronic, in eV), and log10 of the rate constant per second at 200, 300 and 400 °C. All are for the bare face, and count from reactants that lie apart, so crowding changes them. A rate is the constant times each reactant's coverage, and a landing's is for one site at its dose's pressure. The bonds and the prefactor are rev-vdW-DF2's, and the prefactor goes with the electronic barrier at 300 °C. The lists of fastest steps rank only scissions, chosen transfers and desorption, and not additions or most other reverse steps, which may be faster.", "cycle": {"simulation": "rev-vdW-DF2's at 400 °C", "outcome": "no growth of Mo, with solid MoSi2 favoured", "route": "A closed route for one unit of film, which doesn't run at any useful rate. It's pieced together from the commonest steps in any of that simulation's cycles, with a preference for taking up a co-reactant and for ordinary by-products. On balance this route takes up no Si2H6.", "net": {"reaction": "Mo((CH3)3CN)2(N(CH3)2)2(g) → Mo(s) + 2 CH3C(CH2)CH3(g) + 2 CH3NCH2(g) + 2 H2(g) + N2(g)", "electronic energy, and free energy at 200, 300 and 400 °C with each gas at 1 bar, in eV": {"rev-vdW-DF2": [3.97, -1.03, -1.92, -2.8], "r²SCAN+rVV10": [4.37, -0.63, -1.51, -2.4], "optB88-vdW": [4.06, -0.94, -1.83, -2.71], "RPBE": [2.61, -2.39, -3.27, -4.16]}, "agreement": "The functionals agree on the sign at 300 °C, where they differ by up to 1.76 eV, or 83% of its mean size.", "by_other_methods": {"about": "Enthalpy at 298 K, partly from measurement. The gases and the solid's free atoms are in each method, in Gaussians, with rev-vdW-DF2's vibrations. The atoms condense by their elements' measured enthalpies of sublimation (CRC Handbook, 2000), and a compound forms from its elements in rev-vdW-DF2. It has no spin–orbit coupling, whose lowering of a heavy atom would put deposition further downhill. No rate or simulation uses it. Against the tabulated enthalpies of 12 reductions of gaseous halides and oxides by H₂, the mean absolute error was 0.46 eV (20% of the mean size) in ωB97M-V, 0.55 (23%) in ωB97M(2) and 0.35 (15%) in CCSD(T). So ωB97M-V missed our pass mark (0.5 eV and 15%). On the 26 reactions by which the slabs' methods were checked, the mean absolute error was 0.72 eV (21% of the mean size) in ωB97M-V, 0.85 (25%) in ωB97M(2) and 0.32 (9.4%) in CCSD(T). On the 3 that burn ligands, the mean absolute error was 1.68 eV (2.7% of the mean size) in ωB97M-V, 1.68 (2.7%) in ωB97M(2) and 0.32 (2.1%) in CCSD(T) (on the 1 that gave a value). No scored case had Rh or Ir.", "enthalpy_at_25_°C_eV": {"ωB97M-V": 1.66, "ωB97M(2)": 2.6}}}, "doses": [{"dose": "Mo((CH3)3CN)2(N(CH3)2)2", "sum": "Mo((CH3)3CN)2(N(CH3)2)2(g) → Mo(s) + 2 CH3C(CH2)CH3(g) + 2 CH3NCH2(g) + 2 H2(g) + N2(g)", "steps": [{"step": "Mo((CH3)3CN)2(N(CH3)2)2(g) → Mo((CH3)3CN)2(N(CH3)2)2*", "rev-vdW-DF2": [-4.77, 0.0, 3.7, 3.6, 3.6], "r²SCAN+rVV10": [-5.59, 0.0, 3.7, 3.6, 3.6], "optB88-vdW": [-4.68, 0.0, 3.7, 3.6, 3.6], "RPBE": [-0.34, 0.0, -3.6, -4.3, -4.7]}, {"step": "Mo((CH3)3CN)2(N(CH3)2)2* → Mo((CH3)3CN)2(CH3NCH2)(N(CH3)2)* + H*", "rev-vdW-DF2": [-0.84, 0.12, 12.4, 12.5, 12.5], "r²SCAN+rVV10": [-0.9, 0.13, 12.3, 12.4, 12.5], "optB88-vdW": [-0.79, 0.18, 11.8, 12.0, 12.1], "RPBE": [-0.71, 0.14, 12.2, 12.3, 12.4], "bonds_at_the_saddle": "C–H 1.47 Å", "log10_prefactor": 13.5}, {"step": "Mo((CH3)3CN)2(CH3NCH2)(N(CH3)2)* → Mo((CH3)3CN)2(N(CH3)2)* + CH3NCH2*", "rev-vdW-DF2": [-1.24, 0.16, 10.7, 11.0, 11.2], "r²SCAN+rVV10": [-1.22, 0.13, 11.0, 11.2, 11.4], "optB88-vdW": [-1.33, 0.16, 10.7, 11.0, 11.2], "RPBE": [-2.09, 0.05, 11.9, 12.0, 12.1], "bonds_at_the_saddle": "Mo–N 2.81 Å", "log10_prefactor": 12.4}, {"step": "Mo((CH3)3CN)2(N(CH3)2)* → Mo((CH3)3CN)2* + N(CH3)2*", "rev-vdW-DF2": [-0.87, 0.11, 12.4, 12.6, 12.7], "r²SCAN+rVV10": [-1.09, 0.09, 12.6, 12.7, 12.8], "optB88-vdW": [-0.73, 0.13, 12.2, 12.4, 12.6], "RPBE": [-0.65, 0.05, 13.0, 13.1, 13.1], "bonds_at_the_saddle": "Mo–N 2.70 Å", "log10_prefactor": 13.5}, {"step": "Mo((CH3)3CN)2* → Mo(CH3C(CH2)(CH3)N)((CH3)3CN)* + H*", "rev-vdW-DF2": [-0.08, 0.75, 6.7, 7.8, 8.6], "r²SCAN+rVV10": [-0.1, 0.83, 5.9, 7.1, 8.0], "optB88-vdW": [-0.09, 0.82, 6.0, 7.2, 8.1], "RPBE": [-0.04, 0.85, 5.7, 7.0, 7.9], "bonds_at_the_saddle": "C–H 1.61 Å", "log10_prefactor": 14.4}, {"step": "Mo(CH3C(CH2)(CH3)N)((CH3)3CN)* → Mo((CH3)3CN)* + CH3C(CH2)(CH3)N*", "rev-vdW-DF2": [0.6, 1.22, 0.4, 2.6, 4.2], "r²SCAN+rVV10": [0.59, 1.28, -0.2, 2.1, 3.7], "optB88-vdW": [0.71, 1.26, 0.0, 2.3, 3.9], "RPBE": [0.78, 1.29, -0.3, 2.0, 3.6], "bonds_at_the_saddle": "Mo–N 3.15 Å", "log10_prefactor": 13.4}, {"step": "Mo((CH3)3CN)* → Mo(CH3C(CH2)(CH3)N)* + H*", "rev-vdW-DF2": [-0.09, 0.8, 5.7, 6.9, 7.8], "r²SCAN+rVV10": [-0.18, 0.87, 5.0, 6.3, 7.3], "optB88-vdW": [-0.02, 0.88, 4.9, 6.2, 7.2], "RPBE": [0.05, 0.91, 4.5, 6.0, 7.0], "bonds_at_the_saddle": "C–H 1.63 Å", "log10_prefactor": 14.0}, {"step": "Mo(CH3C(CH2)(CH3)N)* → Mo* + CH3C(CH2)(CH3)N*", "rev-vdW-DF2": [0.17, 0.8, 4.7, 6.2, 7.2], "r²SCAN+rVV10": [0.24, 0.92, 3.5, 5.2, 6.4], "optB88-vdW": [0.18, 0.75, 5.3, 6.7, 7.6], "RPBE": [0.41, 0.86, 4.2, 5.7, 6.8], "bonds_at_the_saddle": "Mo–N 2.99 Å", "log10_prefactor": 13.3}, {"step": "CH3C(CH2)(CH3)N* → CH3C(CH2)CH3* + N*", "times": "2", "rev-vdW-DF2": [-0.6, 0.42, 9.0, 9.8, 10.3], "r²SCAN+rVV10": [-0.61, 0.48, 8.4, 9.3, 9.9], "optB88-vdW": [-0.6, 0.4, 9.2, 10.0, 10.5], "RPBE": [-0.64, 0.36, 9.7, 10.4, 10.8], "bonds_at_the_saddle": "C–N 2.02 Å", "log10_prefactor": 13.5}, {"step": "CH3C(CH2)CH3* → CH3C(CH2)CH3(g)", "times": "2", "rev-vdW-DF2": [1.38, 1.38, 2.6, 5.2, 7.0], "r²SCAN+rVV10": [1.63, 1.63, -0.1, 3.0, 5.1], "optB88-vdW": [1.32, 1.32, 3.3, 5.7, 7.4], "RPBE": [0.14, 0.14, 13.0, 13.1, 13.1], "log10_prefactor": 17.3}, {"step": "N(CH3)2* → CH3NCH2* + H*", "rev-vdW-DF2": [-0.3, 0.61, 7.2, 8.2, 8.8], "r²SCAN+rVV10": [-0.33, 0.66, 6.7, 7.7, 8.5], "optB88-vdW": [-0.26, 0.68, 6.5, 7.6, 8.4], "RPBE": [-0.24, 0.64, 6.9, 7.9, 8.6], "bonds_at_the_saddle": "C–H 1.55 Å", "log10_prefactor": 13.6}, {"step": "CH3NCH2* → CH3NCH2(g)", "times": "2", "rev-vdW-DF2": [2.32, 2.32, -6.8, -2.6, 0.3], "r²SCAN+rVV10": [2.57, 2.57, -9.5, -4.8, -1.5], "optB88-vdW": [2.28, 2.28, -6.5, -2.3, 0.6], "RPBE": [1.31, 1.31, 4.0, 6.3, 7.9], "log10_prefactor": 17.8}, {"step": "2 H* → H2*", "times": "2", "rev-vdW-DF2": [0.9, 1.0, 2.9, 4.7, 6.0], "r²SCAN+rVV10": [1.05, 1.12, 1.6, 3.7, 5.1], "optB88-vdW": [0.91, 1.03, 2.6, 4.5, 5.8], "RPBE": [0.9, 1.0, 2.9, 4.7, 6.0], "bonds_at_the_saddle": "H–H 1.21 Å", "log10_prefactor": 13.5}, {"step": "H2* → H2(g)", "times": "2", "rev-vdW-DF2": [0.22, 0.22, 12.4, 12.7, 12.9], "r²SCAN+rVV10": [0.3, 0.3, 11.6, 12.0, 12.3], "optB88-vdW": [0.19, 0.19, 12.8, 13.0, 13.1], "RPBE": [0.03, 0.03, 13.0, 13.1, 13.1], "log10_prefactor": 14.7}, {"step": "2 N* → N2*", "rev-vdW-DF2": [1.75, 1.91, -6.9, -3.4, -0.9], "r²SCAN+rVV10": [1.78, 1.98, -7.8, -4.1, -1.5], "optB88-vdW": [1.78, 1.94, -7.2, -3.7, -1.1], "RPBE": [1.71, 1.89, -6.8, -3.3, -0.8], "bonds_at_the_saddle": "N–N 1.68 Å", "log10_prefactor": 13.3}, {"step": "N2* → N2(g)", "rev-vdW-DF2": [1.41, 1.41, 1.6, 4.1, 5.9], "r²SCAN+rVV10": [1.54, 1.54, 0.1, 2.9, 4.9], "optB88-vdW": [1.26, 1.26, 3.2, 5.4, 7.0], "RPBE": [0.43, 0.43, 12.0, 12.7, 13.1], "log10_prefactor": 16.5}, {"step": "Mo* → Mo(s)", "reaction_energy_eV": {"rev-vdW-DF2": -0.21, "r²SCAN+rVV10": -0.24, "optB88-vdW": -0.19, "RPBE": -0.17}}]}]}, "competing_reactions": {"fastest_steps_of_each_reactant_and_ligand": {"Mo((CH3)3CN)2(N(CH3)2)2*": [{"step": "Mo((CH3)3CN)2(N(CH3)2)2* + H* → Mo((CH3)3CN)2(N(CH3)2)* + HN(CH3)2*", "note": "Its top isn't a converged saddle, but is held where a learned potential's was.", "rev-vdW-DF2": [-1.17, 0.0, 13.0, 13.1, 13.1], "r²SCAN+rVV10": [-1.02, 0.0, 13.0, 13.1, 13.1], "optB88-vdW": [-1.26, 0.08, 12.5, 12.6, 12.6], "RPBE": [-2.31, 0.0, 13.0, 13.1, 13.1], "log10_prefactor": 13.1}, {"step": "Mo((CH3)3CN)2(N(CH3)2)2* → Mo((CH3)3CN)2(CH3NCH2)(N(CH3)2)* + H*", "values": "as above"}, {"step": "Mo((CH3)3CN)2(N(CH3)2)2* → Mo((CH3)3CN)(N(CH3)2)2* + (CH3)3CN*", "rev-vdW-DF2": [-1.7, 0.15, 10.8, 11.2, 11.5], "r²SCAN+rVV10": [-1.6, 0.2, 10.3, 10.8, 11.1], "optB88-vdW": [-1.74, 0.09, 11.5, 11.8, 11.9], "RPBE": [-2.6, 0.02, 12.3, 12.4, 12.5], "bonds_at_the_saddle": "Mo–N 2.60 Å", "log10_prefactor": 12.5}, {"step": "Mo((CH3)3CN)2(N(CH3)2)2* → Mo((CH3)3CN)2(N(CH3)2)2(g)", "rev-vdW-DF2": [4.77, 4.77, -26.9, -17.9, -11.7], "r²SCAN+rVV10": [5.59, 5.59, -35.5, -25.1, -17.8], "optB88-vdW": [4.68, 4.68, -25.9, -17.2, -11.1], "RPBE": [0.34, 0.34, 13.0, 13.1, 13.1], "log10_prefactor": 24.0}], "Si2H6*": [{"step": "Si2H6* → SiH2SiH2* + 2 H*, with no saddle by assumption", "note": "Many starts of Si2H6* fell apart as they relaxed on the learned potential PET-MAD, so the simulation lets it split and rejoin with no saddle, beside any path that has one. DFT didn't test that.", "reaction_energy_eV": {"rev-vdW-DF2": -2.38, "r²SCAN+rVV10": -2.67, "optB88-vdW": -2.3, "RPBE": -2.38}}, {"step": "Si2H6* → SiH3SiH2* + H*", "rev-vdW-DF2": [-1.57, 0.04, 12.7, 12.8, 12.8], "r²SCAN+rVV10": [-1.79, 0.06, 12.5, 12.6, 12.7], "optB88-vdW": [-1.45, 0.04, 12.8, 12.8, 12.9], "RPBE": [-1.62, 0.06, 12.5, 12.6, 12.7], "bonds_at_the_saddle": "Si–H 2.26 Å", "log10_prefactor": 13.2}, {"step": "Si2H6* → 2 SiH3*", "rev-vdW-DF2": [-3.29, 0.02, 12.5, 12.5, 12.5], "r²SCAN+rVV10": [-3.78, 0.0, 12.8, 12.7, 12.7], "optB88-vdW": [-2.99, 0.07, 12.0, 12.1, 12.2], "RPBE": [-3.19, 0.04, 12.3, 12.3, 12.4], "bonds_at_the_saddle": "Si–Si 2.40 Å", "log10_prefactor": 12.7}, {"step": "Si2H6* → Si2H6(g)", "rev-vdW-DF2": [2.02, 2.02, -4.8, -1.0, 1.7], "r²SCAN+rVV10": [2.3, 2.3, -7.7, -3.4, -0.4], "optB88-vdW": [1.88, 1.88, -3.2, 0.3, 2.7], "RPBE": [1.05, 1.05, 5.6, 7.6, 8.9], "log10_prefactor": 16.8}], "(CH3)3CN*": [{"step": "(CH3)3CN* → CH3C(CH2)(CH3)N* + H*", "rev-vdW-DF2": [-0.18, 0.64, 7.3, 8.2, 8.8], "r²SCAN+rVV10": [-0.28, 0.65, 7.2, 8.1, 8.7], "optB88-vdW": [-0.11, 0.73, 6.3, 7.4, 8.1], "RPBE": [-0.01, 0.81, 5.5, 6.7, 7.6], "bonds_at_the_saddle": "C–H 1.54 Å", "log10_prefactor": 13.8}], "N(CH3)2*": [{"step": "N(CH3)2* → CH3NCH2* + H*", "values": "as above"}]}, "the_precursor_alone": {"about": "One dose and purge of the precursor on the clean face at 400 °C, in rev-vdW-DF2's simulation.", "gases_given_off_less_taken_up_per_nm2": {"H2(g)": 19, "N2(g)": 5.0, "CH3C(CH2)CH3(g)": 4.9, "Mo((CH3)3CN)2(N(CH3)2)2(g)": -2.6, "CH3NCH2(g)": 0.34, "HN(CH3)2(g)": 0.081}, "left_on_each_nm2": {"C2*": 5.6, "Mo*": 0.97, "N*": 0.21, "C*": 0.059}, "one_of_its_routes": "Mo((CH3)3CN)2(N(CH3)2)2(g) → Mo(s) + 2 CH3C(CH2)CH3(g) + 7 H2(g) + 2 N2(g) + 2 C2*", "steps": [{"step": "Mo((CH3)3CN)2(N(CH3)2)2(g) → Mo((CH3)3CN)2(N(CH3)2)2*", "values": "as above"}, {"step": "Mo((CH3)3CN)2(N(CH3)2)2* → Mo((CH3)3CN)2(CH3NCH2)(N(CH3)2)* + H*", "values": "as above"}, {"step": "Mo((CH3)3CN)2(CH3NCH2)(N(CH3)2)* → Mo((CH3)3CN)2(N(CH3)2)* + CH3NCH2*", "values": "as above"}, {"step": "Mo((CH3)3CN)2(N(CH3)2)* → Mo((CH3)3CN)2* + N(CH3)2*", "values": "as above"}, {"step": "Mo((CH3)3CN)2* → Mo(CH3C(CH2)(CH3)N)((CH3)3CN)* + H*", "values": "as above"}, {"step": "Mo(CH3C(CH2)(CH3)N)((CH3)3CN)* → Mo((CH3)3CN)* + CH3C(CH2)(CH3)N*", "values": "as above"}, {"step": "Mo((CH3)3CN)* → Mo(CH3C(CH2)(CH3)N)* + H*", "values": "as above"}, {"step": "Mo(CH3C(CH2)(CH3)N)* → Mo* + CH3C(CH2)(CH3)N*", "values": "as above"}, {"step": "CH3C(CH2)(CH3)N* → CH3C(CH2)CH3* + N*", "times": "2", "values": "as above"}, {"step": "CH3C(CH2)CH3* → CH3C(CH2)CH3(g)", "times": "2", "values": "as above"}, {"step": "N(CH3)2* → CH3NCH2* + H*", "values": "as above"}, {"step": "CH3NCH2* → CH3NCH* + H*", "times": "2", "rev-vdW-DF2": [-0.12, 0.51, 9.1, 9.9, 10.4], "r²SCAN+rVV10": [-0.21, 0.52, 9.0, 9.8, 10.3], "optB88-vdW": [-0.04, 0.55, 8.7, 9.5, 10.1], "RPBE": [0.03, 0.49, 9.3, 10.1, 10.5], "bonds_at_the_saddle": "C–H 1.62 Å", "log10_prefactor": 14.3}, {"step": "CH3NCH* → CH3NC* + H*", "times": "2", "rev-vdW-DF2": [-0.39, 0.32, 10.4, 10.8, 11.1], "r²SCAN+rVV10": [-0.42, 0.34, 10.2, 10.7, 11.0], "optB88-vdW": [-0.38, 0.37, 9.9, 10.4, 10.8], "RPBE": [-0.42, 0.34, 10.2, 10.7, 11.0], "bonds_at_the_saddle": "C–H 1.44 Å", "log10_prefactor": 13.7}, {"step": "CH3NC* → CH2NC* + H*", "times": "2", "rev-vdW-DF2": [-0.07, 0.69, 6.4, 7.5, 8.2], "r²SCAN+rVV10": [-0.15, 0.68, 6.6, 7.6, 8.3], "optB88-vdW": [-0.03, 0.78, 5.5, 6.7, 7.6], "RPBE": [0.06, 0.85, 4.8, 6.1, 7.1], "bonds_at_the_saddle": "C–H 1.49 Å", "log10_prefactor": 13.6}, {"step": "CH2NC* → CHNC* + H*", "times": "2", "rev-vdW-DF2": [-0.32, 0.39, 10.1, 10.6, 10.9], "r²SCAN+rVV10": [-0.38, 0.38, 10.1, 10.6, 11.0], "optB88-vdW": [-0.3, 0.44, 9.6, 10.1, 10.6], "RPBE": [-0.4, 0.35, 10.5, 10.9, 11.2], "bonds_at_the_saddle": "C–H 1.51 Å", "log10_prefactor": 14.0}, {"step": "CHNC* → CN* + CH*", "times": "2", "rev-vdW-DF2": [-0.98, 0.66, 6.6, 7.7, 8.6], "r²SCAN+rVV10": [-1.08, 0.63, 6.9, 8.0, 8.8], "optB88-vdW": [-0.92, 0.7, 6.1, 7.3, 8.2], "RPBE": [-0.73, 0.83, 4.8, 6.2, 7.3], "bonds_at_the_saddle": "N–C 1.79 Å", "log10_prefactor": 13.5}, {"step": "CN* → C* + N*", "times": "2", "rev-vdW-DF2": [-0.18, 0.78, 5.0, 6.4, 7.4], "r²SCAN+rVV10": [-0.16, 0.86, 4.1, 5.7, 6.8], "optB88-vdW": [-0.2, 0.79, 5.0, 6.4, 7.4], "RPBE": [-0.17, 0.79, 4.9, 6.3, 7.3], "bonds_at_the_saddle": "C–N 1.98 Å", "log10_prefactor": 13.3}, {"step": "CH* → C* + H*", "times": "2", "rev-vdW-DF2": [0.03, 0.78, 6.3, 7.5, 8.4], "r²SCAN+rVV10": [-0.04, 0.78, 6.2, 7.5, 8.4], "optB88-vdW": [0.02, 0.84, 5.6, 7.0, 7.9], "RPBE": [0.0, 0.78, 6.3, 7.5, 8.4], "bonds_at_the_saddle": "C–H 1.49 Å", "log10_prefactor": 14.4}, {"step": "2 C* → C2*", "times": "2", "rev-vdW-DF2": [-0.78, 1.27, -0.8, 1.6, 3.3], "r²SCAN+rVV10": [-0.82, 1.28, -0.8, 1.6, 3.2], "optB88-vdW": [-0.76, 1.18, 0.2, 2.4, 4.0], "RPBE": [-0.76, 1.16, 0.5, 2.6, 4.2], "bonds_at_the_saddle": "C–C 3.21 Å", "log10_prefactor": 12.8}, {"step": "2 H* → H2*", "times": "7", "values": "as above"}, {"step": "H2* → H2(g)", "times": "7", "values": "as above"}, {"step": "2 N* → N2*", "times": "2", "values": "as above"}, {"step": "N2* → N2(g)", "times": "2", "values": "as above"}, {"step": "Mo* → Mo(s)", "values": "as above"}]}, "by_thermodynamics": {"about": "Each reactant's most favourable overall reaction by itself or with the film, whatever its rate, among the calculated solids and this network's gases, by rev-vdW-DF2's free energy at 300 °C.", "Mo((CH3)3CN)2(N(CH3)2)2": {"reaction": "31 Mo(s) + Mo((CH3)3CN)2(N(CH3)2)2(g) → 12 Mo2C(s) + 4 Mo2N(s) + 15 H2(g)", "electronic energy, and free energy at 200, 300 and 400 °C with each gas at 1 bar, in eV": {"rev-vdW-DF2": [-6.05, -17.39, -19.0, -20.66], "r²SCAN+rVV10": [-3.87, -15.22, -16.82, -18.49], "optB88-vdW": [-5.37, -16.71, -18.32, -19.98], "RPBE": [-0.88, -12.23, -13.83, -15.5]}, "agreement": "The functionals agree on the sign at 300 °C, where they differ by up to 5.17 eV, or 30% of its mean size."}, "Si2H6": {"reaction": "6 Mo(s) + Si2H6(g) → 2 Mo3Si(s) + 3 H2(g)", "electronic energy, and free energy at 200, 300 and 400 °C with each gas at 1 bar, in eV": {"rev-vdW-DF2": [-2.99, -3.95, -4.12, -4.3], "r²SCAN+rVV10": [-3.22, -4.17, -4.35, -4.53], "optB88-vdW": [-2.51, -3.47, -3.64, -3.82], "RPBE": [-2.61, -3.56, -3.74, -3.92]}, "agreement": "The functionals agree on the sign at 300 °C, where they differ by up to 0.71 eV, or 18% of its mean size."}}, "decomposition_in_the_gas": {"method": "Single points in Gaussian bases in our DFT code, on PBE0-D3(BJ) structures, for the single steps that a search with the learned potential OrbMol-v2 found likeliest. Saddles have transition-state theory's rates, and bonds that break without one a ceiling, from rejoining at every collision. The rates are for 10 Pa of the vapour in 100 Pa of N2, and are forward ones alone, so less is lost where the products rejoin. Surfaces, chains and routes of several steps aren't counted, and can be far faster. Against 5 measured rates of silanes' and aluminium alkyls' eliminations at high pressure, the rates were off by a mean factor of 18.1 in ωB97M-V, 19.8 in PBE0-D3(BJ) and 86.0 in r²SCAN-D4. As free-energy barriers, in ωB97M-V, 8 differences between them of over 0.2 eV (0.68 on average) were 29% off, and 100% had the right sign. So ωB97M-V missed our pass mark (tenfold, with differences under 50% off and 85% right in sign). No transition metal's rate was checked, nor the slowing at low pressure. These rates aren't in the simulation.", "Mo((CH3)3CN)2(N(CH3)2)2": {"fastest_at_400_°C": "Mo((CH3)3CN)2(N(CH3)2)2 → Mo(CH3C(CH3)N)((CH3)3CN)(N(CH3)2)2 + CH3", "log10 of a ceiling on the calculated channels' forward rate per second at 200, 300 and 400 °C": {"ωB97M-V": [-6.4, -2.9, 0.1], "PBE0-D3(BJ)": [-5.2, -2.0, 0.5], "r²SCAN-D4": [-5.2, -1.6, 1.5], "ωB97M(2)": [-6.3, -3.0, -0.6]}}, "Si2H6": {"fastest_at_400_°C": "Si2H6 → SiH4 + SiH2", "doubts": ["Some of these results are doubtful; see the notes after them."], "log10 of the calculated channels' forward rate per second at 200, 300 and 400 °C": {"ωB97M-V": [-7.6, -3.8, -1.2], "PBE0-D3(BJ)": [-9.8, -5.4, -2.5], "r²SCAN-D4": [-9.9, -5.5, -2.6], "ωB97M(2)": [-8.0, -4.1, -1.5], "CCSD(T)": [-8.0, -4.1, -1.5]}, "notes_on_the_results": {"doubts": ["This molecule is one of the check's. At 327 °C and high pressure, ωB97M-V's rate for single molecules is 25 times too fast."]}}}}, "simulated_growth": {"about": "Simulated every 25 °C. Growth is the metal's atoms a nm² in the last cycle, and counts from 0.15. It's unlimited, as in chemical vapour deposition, if it's over 30 or if a dose of the precursor by itself still deposits over a quarter as much after 200 to 1,900 s of it, on the shared steps, which lack any traps or routes that this cycle's add. That deposit may then still be changing, by tenfold or more. What one reactant deposits otherwise is named at about that share, and etching is a net loss of the metal. Such rates assume an endless supply of gas. Self-limited growth needn't be saturated, since the cycle may clear the residues that stop a reactant by itself. A window is where growth is self-limited, the metal's share of the deposit is within 9 at.% of the film's, the precursor doesn't go on depositing with its residues, and no foreign solid is named. One is named only if it's favoured at the end of every dose (in unlimited growth, of the precursor's), among the elements and the incomplete set of compounds, nearly all binary, that were calculated. The face also has to hold over one atom a nm² of each of its foreign elements, even if only in whole ligands, so a solid may be favoured within a window too. Of several, the one that gains most for each of its atoms is named, though another may be more stable. All four functionals put every checked deposition from a halide, a carbonyl or RuO4 too far uphill, by about half of its enthalpy's mean size, so a lack of growth, or etching, may be false even where they agree.", "doubt": "The precursor's carbon has no sink in the model's main runs, so any that stays shuts the face, and limits the growth by assumption. A lack of deposition by the precursor alone, or a window's upper end, is therefore no sign that it's stable. In the other limit, if its carbon can also become graphite with no barrier, which may be too easy, the precursor alone first goes on depositing at 225 °C in rev-vdW-DF2. Only bare C atoms and chains become graphite, so any other fragments can jam the face, and delay that by over 100 K.", "rev-vdW-DF2": {"outcomes": {"50 to 75 °C": "no growth of Mo, with solid C favoured", "100 to 225 °C": "no growth of Mo, with solid Si3N4 favoured", "250 to 650 °C": "no growth of Mo, with solid MoSi2 favoured"}, "°C": [100, 150, 200, 250, 300, 350, 400], "Mo in a cycle": [0, 0, 0.0056, 0, 0, 0, 0], "Mo from the precursor alone, with no sink for its carbon": [0, 0.0072, 0, 0.026, 0, 0, 0], "Mo from the precursor alone, if its residues can form solids, and its carbon graphite, with no barrier": [0.0074, 0.011, 0.027, 0.59, 4.0, 18, 35], "C left in broken ligands by its first dose": [7.8, 7.4, 5.5, 5.7, 6.4, 9.6, 11], "at_400_°C_where_the_cycles_give_no_growth": {"left_on_each_nm2": {"Si*": 18, "C2*": 5.8, "Mo*": 0.97}, "most_limiting_step": "None was confirmed. Making Mo((CH3)3CN)2(N(CH3)2)2* → Mo((CH3)3CN)2(N(CH3)2)* + N(CH3)2* ten times faster both ways raises the growth a few cycles later from 6.4e-05 to 0.00022, the most of 28 tried that pile up no residue, but that gain fades. Over the last 20 of 200 more cycles the mean growth is 3.7e-05 with that haste, and 2.5e-05 without. No other step was followed so long."}}, "r²SCAN+rVV10": {"outcomes": {"50 to 75 °C": "no growth of Mo, with solid C favoured", "100 to 250 °C": "no growth of Mo, with solid Si3N4 favoured", "275 to 650 °C": "no growth of Mo, with solid MoSi2 favoured"}, "°C": [100, 150, 200, 250, 300, 350, 400], "Mo in a cycle": [0, 0, 0, 0.005, 0, 0, 0], "Mo from the precursor alone, with no sink for its carbon": [0, 0.024, 0, 0.0097, 0.0096, 0, 0], "Mo from the precursor alone, if its residues can form solids, and its carbon graphite, with no barrier": [0, 0.021, 0.0061, 0.26, 2.3, 14, 58], "C left in broken ligands by its first dose": [7.9, 7.5, 4.6, 6.4, 6.5, 8.3, 11], "at_400_°C_where_the_cycles_give_no_growth": {"left_on_each_nm2": {"Si*": 18, "C2*": 5.8, "Mo*": 0.56}, "most_limiting_step": "None was confirmed. Making 2 N* → N2* ten times faster both ways raises the growth a few cycles later from 3.8e-05 to 0.00011, the most of 23 tried that pile up no residue, but that gain fades. Over the last 20 of 200 more cycles the mean growth is 7.3e-06 with that haste, and 9.1e-06 without. No other step was followed so long."}}, "optB88-vdW": {"outcomes": {"50 to 75 °C": "no growth of Mo, with solid C favoured", "100 to 225 °C": "no growth of Mo, with solid Si3N4 favoured", "250 to 275 °C": "no growth of Mo, with solid SiC favoured", "300 to 650 °C": "no growth of Mo, with solid MoSi2 favoured"}, "°C": [100, 150, 200, 250, 300, 350, 400], "Mo in a cycle": [0, 0, 0.0069, 0.0071, 0, 0, 0], "Mo from the precursor alone, with no sink for its carbon": [0, 0.025, 0, 0.029, 0.012, 0, 0], "Mo from the precursor alone, if its residues can form solids, and its carbon graphite, with no barrier": [0, 0.023, 0.012, 0.24, 1.6, 9.3, 45], "C left in broken ligands by its first dose": [7.7, 7.3, 4.6, 5.6, 6.2, 8.5, 11], "at_400_°C_where_the_cycles_give_no_growth": {"left_on_each_nm2": {"Si*": 18, "C2*": 5.8, "Mo*": 1.2}, "most_limiting_step": "Mo((CH3)3CN)2(N(CH3)2)2* → Mo((CH3)3CN)2(N(CH3)2)* + N(CH3)2*, in the dose and purge of Mo((CH3)3CN)2(N(CH3)2)2. Its barrier on the bare face is 0.11 eV. Made ten times faster both ways, it raises the growth a few cycles later from 0.00022 to 0.00046, the most of 33 tried that pile up no residue. Over the last 20 of 200 more cycles the mean growth is 0.00014 with that haste, and 7.3e-05 without."}}, "RPBE": {"outcomes": {"50 to 650 °C": "no growth of Mo, with solid MoSi2 favoured"}, "°C": [100, 150, 200, 250, 300, 350, 400], "Mo in a cycle": [0, 0, 0, 0, 0, 0, 0], "Mo from the precursor alone, with no sink for its carbon": [0, 0, 0, 0, 0, 0, 0], "Mo from the precursor alone, if its residues can form solids, and its carbon graphite, with no barrier": [0, 0, 0, 0, 0, 0, 0], "C left in broken ligands by its first dose": [0.16, 0.043, 0.011, 0, 0, 0, 0], "at_400_°C_where_the_cycles_give_no_growth": {"left_on_each_nm2": {"Si*": 18, "Mo*": 1.9}, "most_limiting_step": "Mo((CH3)3CN)2(N(CH3)2)2* → Mo((CH3)3CN)2(N(CH3)2)* + N(CH3)2*, in the dose and purge of Mo((CH3)3CN)2(N(CH3)2)2. Its barrier on the bare face is 0.02 eV. Made ten times faster both ways, it raises the growth a few cycles later from 0.00019 to 0.00036, the most of 40 tried that pile up no residue. Over the last 20 of 200 more cycles the mean growth is 0.00031 with that haste, and 0.00017 without."}}, "rev-vdW-DF2, if every adsorbate crowds every other": {"50 to 75 °C": "no growth of Mo, with solid C favoured", "100 °C": "no growth of Mo, with solid MoC favoured", "125 to 150 °C": "no growth of Mo, with solid Si3N4 favoured", "175 to 200 °C": "no growth of Mo, with solid MoSi2 favoured", "225 to 250 °C": "no growth of Mo, with solid MoSi2 favoured; the precursor by itself deposits more if its residues can form MoN", "275 °C": "no growth of Mo, with solid MoSi2 favoured; the precursor by itself deposits more if its residues can form Mo2C", "300 to 400 °C": "no growth of Mo, with solid C favoured", "425 to 650 °C": "no growth of Mo, with solid MoSi2 favoured; the precursor by itself deposits more if its residues can form MoC"}}, "one_simulated_cycle": {"about": "Cycle 100 of rev-vdW-DF2's simulation at 400 °C, on each nm². Only the largest amounts are given.", "doses": [{"dose": "Mo((CH3)3CN)2(N(CH3)2)2", "gases_given_off_less_taken_up": {}, "left_after_its_purge": {"Si*": 18, "C2*": 5.8, "Mo*": 0.97}}, {"dose": "Si2H6", "gases_given_off_less_taken_up": {}, "left_after_its_purge": {"Si*": 18, "C2*": 5.8, "Mo*": 0.97}}]}, "simulated_window_up_to_400_°C": {"rev-vdW-DF2": "none", "r²SCAN+rVV10": "none", "optB88-vdW": "none", "RPBE": "none", "agreement": "No functional has one.", "rev-vdW-DF2, if every adsorbate crowds every other": "none"}}